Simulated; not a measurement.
{"property": "XPS core-level shifts at a defect", "host": "silicon", "formula": "Si", "space_group": "Fd-3m", "defect": "S on a site of Si next to an interstitial N", "symbol": "S_Si–N_i(+1)", "charge": 1, "series": ["Core-level shifts of S in silicon", "Core-level shifts of N in silicon", "Core-level shifts of the host's atoms around a guest on a site of Si next to an interstitial N in silicon"], "method": "Every value is calculated by DFT, and not measured, in the plane-wave PAW program VASP 6.6.1. The cell has 216 sites, on a lattice from r²SCAN in our DFT code, with one mean-value k-point, a cutoff of 410 eV and the PAW files N, S_GW and Si_GW. The start is the lowest state of this charge in an earlier search of many sites, shapes and spins, in r²SCAN and HSE06. Its relaxation is in the meta-GGA r²SCAN, as a closed shell. That state's bonds, charges and core levels are used to choose at most three atoms, within 5.5 Å of the defect. On that structure, r²SCAN, the screened hybrid HSE06 and the GGA PBEsol give each one's binding energy as the difference of two total energies (ΔSCF), without and with a whole core hole. Its electron leaves the cell, the valence electrons relax, and the atoms and the other core electrons are held. The hole has no spin, and there is no spin–orbit coupling. Such an energy holds a constant of the PAW file, so only its shift is given, from a reference in the same supercell. Our own code aligns each cell with the perfect one by its far atoms' core levels, and takes out the potential of a charged defect's images, as Kumagai and Oba's point charges (Phys. Rev. B 89, 195205) in the crystal's calculated static permittivity. The warm-ups start from neutral atoms' density, which in a charged cell draws a harmless warning from VASP's mixer (BRMIX).", "definitions": "A positive shift is to a higher binding energy. It's that between two peaks of one sample, with one Fermi level, in the limit of few defects. A defect that moves the Fermi level also moves all the peaks together, which isn't counted. A charged defect's own potential is counted, with no screening by free carriers or by a nearby defect of the other sign. The initial-state part is from the Kohn–Sham core level in the ground state, and the screening part is the rest, which is negative where the electrons screen the hole better than at the reference. The final state is the one that an SCF with a closed shell reached, and there are no satellites, widths or intensities. Few atoms lie beside a dilute defect, so a shift doesn't show that its peak could be seen. A small v is a vacancy.", "lab_check": "This method missed its lab check, whose mark was a mean miss of 25%. On 36 shifts of a host's atom with one or two known bonds changed, r²SCAN's mean miss was 0.63 eV, or 56% of the measured shifts' mean size (59% in HSE06 and 52% in PBEsol). Of the 34 that were measured at 0.3 eV or more, it gave 33 the right sign and 1 almost no shift, but it gave the smaller shift of Si–H in silicon the wrong sign. All are lines of O, C, Si, Ge or As, so no metal's line was checked, and none was measured at a lone defect in a bulk crystal. They are of the same bond at a surface, at an interface or in a film, where its strain, screening and charge differ. Our shift was too large in 13 of the 14 where our defect was charged (mostly O–H), and too small in 15 of the 22 where it was neutral. On 6 shifts between two forms of a guest, mostly in heavily doped or implanted samples, r²SCAN's mean miss was 2.55 eV (89%), with every sign right. Most of that miss is from two shifts in SiO₂ between forms of opposite charge, which it made about 2.5 times too large.", "known_error": "In our tests in r²SCAN, a cell about twice as large moved 35 shifts at 16 charged defects by a mean 0.02 eV (1.5% of their mean size) and at most 0.08, and 12 shifts at 6 neutral ones by a mean 0.04 eV (6%) and at most 0.15, at a deep defect in silicon. A cutoff of 600 eV with harder PAW files for the light elements moved 20 shifts by a mean 0.01 eV (0.7%). Like atoms' core levels in the perfect cells differ by up to 0.04 eV, and mostly by under 0.01, so a shift of under 0.1 eV means little. Searching 61 defects again, with three times the random moves, found a lower state at 7 of their 183 stable charges (4%).", "notes": ["With one k-point, atoms that should be alike beside a deep defect in silicon can differ in their places and shifts, and the most shifted of them is the one given. ", "In our tests on a few gas molecules, the frozen core of this PAW file for S made S 2p shifts about 6% larger than all-electron ΔSCF's in PySCF.", "In our tests on a few gas molecules, the frozen core of this PAW file for Si made Si 2p shifts about 10% larger than all-electron ΔSCF's in PySCF with bonds to F or Cl, and about 20% with bonds to O."], "lines": [{"line": "S 2p", "atom": "S1", "which": "the defect's own S", "neighbours_in_r²SCAN": "3 Si at 2.30 to 2.33 Å", "against": "the line of S_Si(0) in the same crystal", "note": "With the hole in the reference the far atoms feel only part of the charge that they do of a hole in the perfect crystal (62% in r²SCAN, 72% in HSE06 and 60% in PBEsol). So some charge may have fallen towards that hole, or another final state may lie close by, and this shift is less sure.", "shift_eV": {"r²SCAN": 0.53, "HSE06": 0.57, "PBEsol": 0.44}, "agreement_between_methods": "The three methods agree on the sign. They span 0.13 eV, or 25% of their mean size.", "parts_in_r²SCAN_eV": {"initial_state": 0.15, "screening": 0.38}, "alignment_and_images_included_in_r²SCAN_eV": 0.2, "reference_sites_in_r²SCAN": [{"neighbours": "4 Si at 2.39 to 2.49 Å"}]}, {"line": "N 1s", "atom": "N2", "which": "the defect's own N", "neighbours_in_r²SCAN": "3 Si at 1.71 to 1.76 Å", "against": "the line of N_Si(-1) in the same crystal", "shift_eV": {"r²SCAN": -0.17, "HSE06": -0.22, "PBEsol": -0.14}, "agreement_between_methods": "The three methods agree on the sign. They span 0.08 eV, or 45% of their mean size.", "parts_in_r²SCAN_eV": {"initial_state": -0.5, "screening": 0.33}, "alignment_and_images_included_in_r²SCAN_eV": 0.46, "reference_sites_in_r²SCAN": [{"neighbours": "3 Si at 1.83 Å"}]}, {"line": "Si 2p", "atom": "Si8", "which": "the Si whose bonds the defect changes most, or one of several such, which is on or near a site of its own, 2.3 Å from the nearest part of the defect", "neighbours_in_r²SCAN": "1 S at 2.33 Å and 3 Si at 2.34 to 2.38 Å", "against": "the line of Si in the perfect crystal", "note": "With the hole the lowest empty level lies only 0.17 eV in PBEsol above the highest filled one, at this k-point. So some charge may have fallen towards that hole, or another final state may lie close by, and this shift is less sure.", "shift_eV": {"r²SCAN": 1.22, "HSE06": 1.3, "PBEsol": 1.1}, "agreement_between_methods": "The three methods agree on the sign. They span 0.20 eV, or 17% of their mean size.", "parts_in_r²SCAN_eV": {"initial_state": 1.23, "screening": -0.01}, "alignment_and_images_included_in_r²SCAN_eV": 0.22, "reference_sites_in_r²SCAN": [{"neighbours": "4 Si at 2.36 Å"}]}], "structure_in_r²SCAN": {"shape": "One S lies on a 4-fold site of Si, with 3 Si at 2.30 to 2.33 Å. One N lies between the sites, with 3 Si at 1.71 to 1.76 Å. Those two atoms are 4.60 Å apart. Of the host's other atoms, these have drawn apart: Si–Si from 2.36 to 3.15 Å.", "largest_force_eV_per_Å": 0.02, "triplet_above_the_closed_shell_at_this_structure_and_k_point_eV": 0.94, "nearest_and_most_shifted_atoms": {"columns": "atom, x, y and z (Å from the defect's middle), and initial-state shift (eV; N 1s, S 2p and Si 2p) from its own site in the perfect crystal, or for one of the defect's own atoms from its reference", "rows": ["S1 1.566 1.566 -0.623 +0.15", "N2 -1.566 -1.566 0.624 -0.50", "Si3 -2.721 -2.721 1.143 +0.23", "Si4 -1.065 -1.065 -0.960 +0.09", "Si5 -0.357 -0.356 1.052 +0.47", "Si6 2.851 2.851 0.780 +1.16", "Si7 2.829 0.112 -1.929 +1.23", "Si8 0.112 2.829 -1.929 +1.23", "Si9 -1.326 -4.143 2.331 -0.08", "Si10 -4.143 -1.326 2.331 -0.08", "Si11 0.139 -2.703 -2.033 +0.05", "Si12 -2.704 0.139 -2.033 +0.05", "Si13 1.392 -1.367 2.230 +0.14", "Si14 -1.368 1.392 2.231 +0.14", "Si15 -3.953 -3.953 -0.482 +0.18", "Si16 0.046 -2.720 3.619 +0.13", "Si17 4.115 1.398 2.165 +0.40", "Si18 1.398 4.115 2.165 +0.40", "Si19 4.116 -1.273 -0.499 +0.41", "Si20 -1.273 4.116 -0.499 +0.41"]}, "references": {"N_Si(-1)": "One N lies 0.76 Å from a 4-fold site of Si, with 3 Si at 1.83 Å.", "S_Si(0)": "One S lies on a 4-fold site of Si, with 4 Si at 2.39 to 2.49 Å."}, "primitive_cell_Å": ["0.0000 2.7221 -2.7221", "-2.7221 -2.7221 0.0000", "0.0000 2.7221 2.7221"], "supercell_matrix": [[-3, -6, -3], [-3, 0, 3], [-3, 0, -3]], "nearest_image_Å": 16.3}, "run_times": ["r²SCAN relaxation in VASP, with core levels and a triplet's single point, 3 runs (216 to 217 atoms): 1,345 to 1,553 s each on 16 vCPUs (AMD EPYC).", "r²SCAN relaxation of the perfect cell in VASP, with core levels and Bader charges (216 atoms): 645 s on 16 vCPUs (AMD EPYC).", "r²SCAN single point in VASP, and its Bader charges in critic2 (216 atoms): 600 s on 16 vCPUs (AMD EPYC).", "r²SCAN single points without a core hole and with each, in VASP, from a semilocal warm-up, 4 runs (216 to 217 atoms): 893 to 4,426 s each on 16 vCPUs (AMD EPYC).", "HSE06 single point without a core hole, in VASP, from a semilocal warm-up, 4 runs (216 to 217 atoms): 1,350 to 2,427 s each on 16 vCPUs (AMD EPYC, Intel Xeon).", "HSE06 single point with a core hole, in VASP, from a semilocal warm-up, 6 runs (216 to 217 atoms): 1,426 to 2,627 s each on 16 vCPUs (AMD EPYC, Intel Xeon).", "PBEsol single points without a core hole and with each, in VASP, from a semilocal warm-up, 4 runs (216 to 217 atoms): 415 to 1,321 s each on 16 vCPUs (AMD EPYC).", "PBEsol single point without a core hole, in VASP, from a semilocal warm-up (216 atoms): 205 s on 16 vCPUs (AMD EPYC)."]}